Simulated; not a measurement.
{"formula": "Mg5CdO6", "space_group": "C2/m", "property": "surface energy and band edges", "of": {"face": "(1 3 1)", "termination": "O, with Mg5CdO4 at 0.10 Å beneath it as cut"}, "method": {"name": "r²SCAN on a slab, with HSE06 for the band edges that are marked so", "program": "dft", "known_error": "In our tests on ten faces, ionisation energies were on average 0.4 eV off in HSE06 and 0.8 in r²SCAN, and up to 1.1 and 1.7 too low (MgO), and seven faces' affinities 0.3 and 0.4 eV off on average, and up to 0.9 and 1.2; the surface energy is untested."}, "notes": ["The band edges are the crystal's own, and leave out the face's states in the gap.", "The cut breaks 17.9 Mg–O (2.05 to 2.18 Å) and 3.6 Cd–O (2.26 Å) bonds per nm², for the two new faces together.", "The slab is bare and stoichiometric. A learned potential (PET-OMat) chose its cut and starting positions, from which r²SCAN relaxed it, with its middle held. A reconstruction may have been missed.", "The remaining notes are on the crystal's structure and ground state.", "The gap in r²SCAN is typically 20 to 30% too narrow, by our tests."], "structure": {"cell": {"a": 5.284, "b": 9.145, "c": 5.275, "beta": 109.63}, "sites": [["Mg", "2a", 0, 0, 0], ["Mg", "4g", 0, 0.3331, 0], ["Mg", "4h", 0, 0.1675, 0.5], ["Cd", "2d", 0, 0.5, 0.5], ["O", "4i", 0.2371, 0, 0.7657], ["O", "8j", 0.2373, 0.1761, 0.2434]], "relaxed_in": "r²SCAN", "starting_structure": "a calculated one from the Alexandria database", "slab": {"atoms": 96, "thickness_A": 17.2, "surface_cell": {"a": 6.81, "b": 8.63, "gamma": 71.6}}}, "values": {"surface_energy_J_per_m2": 0.96, "ionisation_energy_eV": 4.92, "electron_affinity_eV": 1.26, "ionisation_energy_hse06_eV": 5.54, "electron_affinity_hse06_eV": 0.99, "gap_at_face_eV": 3.06, "empty_surface_states_below_conduction_bottom_eV": 0.6, "tensile_surface_stress_averaged_over_directions_N_per_m": 3.5, "outer_atoms_move_out_from_slab_middle_A": {"O": 0.02}}, "ground_state": {"method": "r²SCAN", "program": "dft", "energy_above_hull_meV_per_atom": 55, "magnetic_order": "none"}, "run_times": {"this_property": ["The learned potential PET-OMat, first guess at the structure, which DFT may not use (12 atoms): 8 s on 4 vCPUs (AMD EPYC).", "The learned potential PET-OMat, screening and relaxations of candidate slabs, 3 runs (at most 128 atoms): from 49 s (1 face) to 5.0 min (17 faces) on 16 vCPUs (AMD EPYC), summing to 7.6 min.", "r²SCAN relaxation in a fixed cell, 2 runs (60 atoms, 6 k-points, cell with vacuum, 4 steps): 49 to 71 s each on 4 vCPUs (Intel Xeon 6975P-C).", "r²SCAN relaxation in a fixed cell, 4 runs (cell with vacuum): from 15 s (48 atoms, 8 k-points, 5 steps) to 47 s (96 atoms, 6 k-points, 4 steps) on 16 vCPUs, summing to 1.9 min.", "r²SCAN single point, 6 runs: from 7 s (12 atoms, 144 k-points) to 48 s (60 atoms, 9 k-points, cell with vacuum) on 4 vCPUs, summing to 2.6 min.", "r²SCAN single point, 6 runs (cell with vacuum): from 10 s (60 atoms, 4 k-points) to 60 s (96 atoms, 9 k-points) on 16 vCPUs (Intel Xeon), summing to 3.2 min.", "r²SCAN single point with band energies, 3 runs (cell with vacuum): from 29 s (72 atoms, 12 k-points, bands at 29 k-points) to 83 s (96 atoms, 12 k-points, bands at 14 k-points) on 16 vCPUs, summing to 2.9 min.", "r²SCAN single point with band energies, 2 runs (12 atoms, bands at 1 k-point): 4 s (36 k-points) and 8 s (4×4×4 k-mesh) on 4 vCPUs.", "HSE06 single point with band energies (12 atoms, 36 k-points, bands at 1 k-point): 8 s on 16 vCPUs (Intel Xeon).", "HSE06 single point, 3 runs (cell with vacuum): from 73 s (60 atoms, 4 k-points) to 1.7 min (48 atoms, 6 k-points) on 16 vCPUs, summing to 4.3 min.", "Together these used 5.7 vCPU-hours.", "These runs were for 3 cuts of its faces together."]}}